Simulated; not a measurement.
{"formula": "Ba3Pd4Bi4", "space_group": "Immm", "property": "optical response and colour of a metal", "method": {"name": "r²SCAN+rVV10", "program": "dft", "known_error": "In our tests on 21 metals, its reflectance near 633 nm missed the measured one by 4 percentage points in the median, but by 19 to 28 in copper, TiN and AuAl₂, and in an earlier test by 38 in VN."}, "notes": ["The spectrum is that of independent particles, without local fields or spin–orbit coupling. The free electrons' damping isn't calculated, but taken as 0.1 eV. The transitions between bands are smeared by 0.1 eV, and their lifetimes, which would smooth peaks and dips, are left out.", "A reflectance is a flat surface's at normal incidence, and the colour is that of its mirror reflection in daylight. They and ε are means over polarisations. The film is free-standing and has that mean ε, and the sunlight is AM1.5G. The sphere is far smaller than the wavelength, and a value for a range is a mean over photon energy. The dip is the lowest clear local minimum from 390 to 750 nm, and its place is only rough.", "The lowest plasmon is taken as the first energy at which ε₁ rises through zero with an ε₂ under 2, or under 5 if that zero is sharp. The strongest peak of energy loss can lie far higher. Over 8 eV ε₁ often grazes zero, so the plasmon can be many eV wide, and another zero could have counted. Its energy hasn't been tested against measurement."], "values": {"unscreened_plasma_energy_of_free_electrons_eV": 3.0, "least_unscreened_plasma_energy_over_polarisations_eV": 2.06, "polarisation_of_plasmon_and_onset": "along a", "lowest_plasmon_eV": 10.85, "interband_onset_eV": null, "reflectance_percent": {"450 nm": 38, "550 nm": 39, "633 nm": 45, "650 nm": 45}, "permittivity_at_633_nm": {"ε1": 0.98, "ε2": 8.0}, "dip_in_reflectance": {"wavelength_nm": 500, "reflectance_percent": 33}, "interband_ε2": {"0.5 eV": 39, "0.75 eV": 26, "1 eV": 19, "1.25 eV": 16, "1.5 eV": 15, "2 eV": 7.8, "3 eV": 7.8, "5 eV": 6.4}, "colour_CIELAB": {"L*": 69, "a*": 6, "b*": 4, "C*": 7}, "sunlight_absorbed_by_an_opaque_piece_percent": 53, "daylight_through_a_10_nm_film_percent": 49, "width_of_hyperbolic_range_eV": 0.25, "absorption_of_a_small_sphere_in_water_um2_per_um3": {"400 to 700 nm": 21, "700 to 1350 nm": 8.4}, "mean_interband_ε2_from_800_to_2500_nm": 21}, "structure": {"cell": {"a": 4.822, "b": 4.839, "c": 27.271}, "sites": [["Ba", "2a", 0, 0, 0], ["Ba", "4j", 0.5, 0, 0.1525], ["Pd", "4i", 0, 0, 0.2493], ["Pd", "4j", 0.5, 0, 0.3992], ["Bi", "4i", 0, 0, 0.4437], ["Bi", "4j", 0.5, 0, 0.2996]], "relaxed_in": "r²SCAN+rVV10", "starting_structure": "a calculated one from the Alexandria database"}, "ground_state": {"method": "r²SCAN+rVV10", "program": "dft", "energy_above_hull_meV_per_atom": 13, "magnetic_order": "none"}, "notes_on_the_results": {"notes": ["The free electrons' plasma energy is 3.00 eV (3.6 along a, 3.1 along b and 2.1 along c). The plasmon is given for light polarised along a, where the crystal conducts best. That polarisation's ε₁ first rises through zero at 1.06 eV, but with an ε₂ of 11 that is too damped to count as a plasmon. The lowest zero that is sharp, or has little loss, is the plasmon at 10.85 eV. By axis, the lowest plasmons are: none under 8 eV (a zero at 1.06 eV is too damped) along a, none under 8 eV (a zero at 1.06 eV is too damped) along b and 2.44 eV (a zero at 0.28 eV is too damped) along c.", "Up to 8 eV, the mean ε₂ of the transitions between bands has a local peak of 11 at 2.7 eV. For light polarised along a, the ε₂ of the transitions between bands is already over 1 at 0.3 eV, the lowest energy that is looked at, so no onset is given. A clear window, in which it stays under 1 just above the plasmon, is looked for only where the plasmon lies under 5 eV.", "At 633 nm, by axis, ε is 2.3 + 11i along a, 8.3 + 5.5i along b and −7.7 + 7.4i along c. Depending on the polarisation, it reflects 40% along a, 29% along b and 65% along c, a contrast of 36 points.", "Between 0.5 and 5 eV, a small sphere of it in water absorbs with its most prominent peak at 2.32 eV, where its cross-section for each volume is 26 μm² per μm³ and ε is −2.2 + 4.3i for the polarisation that absorbs most. By 5 eV that cross-section has risen further, to 63. The sphere's plasmon needs ε₁ near −3.5 and a small ε₂.", "From 1.76 eV to 2.01 eV the crystal is hyperbolic: ε₁ is negative for one polarisation and positive for another, and in both larger in size than ε₂. The loss matters least at 1.80 eV, where ε is 2.2 + 11i along a, 6.0 + 5.1i along b and −11 + 10i along c. Its lower end is set by the positive ε₁, and just beyond it ε is 5.5 + 5.6i along b. Its upper end is set by the negative ε₁, and just beyond it ε is −6.6 + 6.6i along c."]}, "run_times": {"this_property": ["r²SCAN+rVV10 single point with independent-particle optics (11 atoms, 200 k-points, 205 bands, k·p interpolation between the k-points): 71 s on 16 vCPUs (AMD EPYC)."]}}